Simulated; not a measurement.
{"formula": "RbSc(SeO4)2", "space_group": "P-3", "property": "Bader charges", "method": {"name": "r²SCAN, with Bader's analysis of the density", "program": "our DFT code", "known_error": "In our tests on over 100 crystals, our DFT code's and VASP's mean charges of an element differed by 0.01 e in the median, and by about 0.3 e at most, in perchlorates, where our DFT code's match a calculation with all the electrons."}, "notes": ["Sites are numbered by element in the order of the structure's list, and are given only where an element's atoms differ by 0.05 e or more.", "A Bader charge is not an oxidation state: in a salt it's usually smaller, and in an alloy it also counts how the atoms share the space.", "Our own script averages the atoms' charges, and gives any maximum of the density on a bond between two like atoms of a non-metal or metalloid to those atoms.", "The remaining notes are on the crystal's structure and ground state.", "The gap in r²SCAN is typically 20 to 30% too narrow, by our tests."], "structure": {"cell": {"a": 5.2, "c": 8.451}, "sites": [["Rb", "1a", 0, 0, 0], ["Sc", "1b", 0, 0, 0.5], ["Se", "2d", "1/3", "2/3", 0.2847], ["O", "2d", "1/3", "2/3", 0.0936], ["O", "6g", 0.0615, 0.3469, 0.351]], "relaxed_in": "r²SCAN", "starting_structure": "a calculated one from the Alexandria database"}, "values": {"mean_charges_e": {"Rb": 0.91, "Sc": 2.21, "Se": 3.03, "O": -1.15}, "charges_of_unlike_sites_e": {"O1": -1.1, "O2": -1.16}, "mean_basin_volumes_Å3": {"Rb": 27.4, "Sc": 8.4, "Se": 8.4, "O": 17.4}}, "ground_state": {"method": "r²SCAN", "program": "our DFT code", "energy_above_hull_meV_per_atom": 0, "magnetic_order": "none"}, "notes_on_the_results": {"notes": ["The basins leave out 3% of the cell, where the density is under 0.001 electrons per bohr³."]}, "run_times": {"this_property": ["Our DFT code, r²SCAN single point with Bader charges (12 atoms, 192 k-points): 16 s on 4 vCPUs (Intel Xeon)."]}}